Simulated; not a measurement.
{"step": "cyclo[CH(SiI2)CHCHCHCH]* → cyclo[CH(SiI)CHCHCHCH]* + I*", "face": "Ti₅Si₃(0001)", "about": "Part of a network of reactions for the thermal atomic layer deposition of Ti5Si3 on itself. The slab was cut from the crystal at rev-vdW-DF2's lattice (a = 7.444, c = 5.105 Å), and is 7.7 Å thick, with its lowest 53% of atoms held and Si and Ti outermost. In rev-vdW-DF2 it had the lowest surface energy of 13 endings of 3 low-index faces that aren't polar, each in its smallest cell, at chemical potentials midway between those of the film's equilibria with its two neighbouring solids. It's a magnet in rev-vdW-DF2, with up to 0.3 μB on an atom, and the learned potentials that proposed its structures take no spin. In rev-vdW-DF2's tests of this slab with Cl, CO and an adatom, a finer k-mesh than the energies' moved an energy of adsorption by up to 0.005 eV (0.2%), and more held layers by 0.08 eV (3.8%), where the percentages are of those energies' mean size. The moments lie in the slab's held underside, and the calculated crystal has none. They vary by a few μB a cell with the method and the k-mesh, at little cost in energy. r²SCAN+rVV10 would make the clean slab a stronger magnet, and 10 meV an atom lower than without spin, but that state isn't used.", "method": "Plane-wave PAW DFT in our DFT code. rev-vdW-DF2 made the structures and vibrations, from starts that learned potentials proposed, and r²SCAN+rVV10, optB88-vdW and RPBE are single points on those structures. optB88-vdW is close kin to rev-vdW-DF2, so their agreement shows little, and RPBE has no dispersion, so it binds large fragments too weakly. A star marks what is adsorbed. Each fragment is alone in its cell on a clean face, where a film that grows is crowded and rough. Energies are electronic, with no zero-point energy unless they say so. The slab is Ti54Si36, with its lowest 48 atoms held, in a cell of 1.44 nm² by 25 Å, with a dipole correction. Its k-mesh is 2×2 shifted for structures and 3×3 shifted for energies, which are extrapolated from a Gaussian smearing of 0.2 eV. Each energy had a search for lower electronic states. rev-vdW-DF2's also tested for a magnet, and the other methods have spin only where it found one. Wavenumbers are with the slab held still, so by the reduced mass the stretch of a bond to one of its atoms is too low, by up to about half where that atom is much the lighter. Reactants and products are each at their lowest found, and apart, from runs that aren't among those timed here. Atoms count as bonded within 1.22 times the sum of their covalent radii plus 0.1 Å, and hollows of different stacking aren't told apart.", "search": "The learned potential PET-MAD began 18 scans and 40 guesses with the bonds half made, and refined the lowest, which it also tried at 24 other places. Another learned potential climbed from 32 copies of the lowest tops. DFT tried 3 of the lowest paths, and a lower one may exist. Moves between sites and conformers are taken to be faster than the step. One calculator jumped between all these structures, which is the likely cause of any warning on its trajectory's energy.", "known_errors": ["Against 15 barriers of small molecules on Ru, Rh, Ir and NiAl, derived from measurements (three are those of functionals that match molecular beams, one of them RPBE), the mean absolute error was 0.41 eV (46% of the mean size) in rev-vdW-DF2, 0.50 (55%) in r²SCAN+rVV10, 0.35 (39%) in optB88-vdW and 0.16 (18%) in RPBE. On average rev-vdW-DF2 put the 7 from the gas 0.56 eV (77%) too low, the 5 splittings on the surface 0.29 eV (31%) too low and the 3 recombinations 0.28 eV (22%) too high. In rev-vdW-DF2, 29 differences between them of over 0.2 eV (0.87 on average) were 58% off, and 86% had the right sign. So rev-vdW-DF2 missed our pass mark (0.2 eV and 25%, with differences under 50% off and 85% right in sign). RPBE met it. Trends between faces are barely tested. No measured case had a halogen, a precursor or a large ligand, or was on Mo or a silicide.", "A random 162 steps were searched again on PET-MAD alone, about three times as hard and from another seed. In rev-vdW-DF2 its top was over 0.1 eV lower (about 14% of a typical barrier) in 24, and that much higher in 11. Only 10 of the lower ones were converged saddles that lead to the products, and those were at most 0.5 eV lower.", "As a test of the program alone, VASP made r²SCAN+rVV10 single points on the same structures for 1099 steps of smaller fragments without spin. Its barriers differed from our DFT code's by a mean 0.004 eV (0.6% of their mean size), and by at most 0.03."], "outcome": "The top is a saddle that was converged on DFT's forces, with a negative curvature along its mode. DFT relaxations from its two sides gave the structures before and after it. Those could stop at 0.05 eV/Å, so either may be a shelf and no true minimum.", "top_above_the_reactants_eV": {"rev-vdW-DF2": 0.64, "r²SCAN+rVV10": 0.74, "optB88-vdW": 0.57, "RPBE": 0.55, "range": "0.19 eV, 30% of their mean size (0.17 eV without RPBE)"}, "reaction_energy_eV": {"rev-vdW-DF2": -1.56, "r²SCAN+rVV10": -1.72, "optB88-vdW": -1.37, "RPBE": -1.23, "range": "0.49 eV, 33% of their mean size (0.35 eV without RPBE)", "signs": "agree"}, "rates": {"about": "By transition-state theory, at kT/h over the highest in free energy of the top and the two sides, with no tunnelling, diffusion or count of equivalent paths. Where two fragments meet, a constant is per site, and is to be multiplied by both coverages. The adsorbate's atoms vibrate harmonically on a rigid slab, with imaginary modes and those under 50 cm⁻¹ raised to that, which understates the entropy of what is loosely bound.", "°C": [200, 300, 400], "forward": {"rev-vdW-DF2_zero_point_change_to_the_top_eV": 0.0, "rev-vdW-DF2_prefactor_over_the_top_at_300_°C_per_s": "5.9e+12", "log10_rate_constant_per_s": {"rev-vdW-DF2": [6.0, 7.2, 8.0], "r²SCAN+rVV10": [4.9, 6.3, 7.3], "optB88-vdW": [6.7, 7.7, 8.5], "RPBE": [6.9, 7.9, 8.7], "range": [2.0, 1.6, 1.4], "range_without_RPBE": [1.8, 1.4, 1.2]}}, "backward": {"rev-vdW-DF2_zero_point_change_to_the_top_eV": 0.11, "rev-vdW-DF2_prefactor_over_the_top_at_300_°C_per_s": "1.9e+13", "log10_rate_constant_per_s": {"rev-vdW-DF2": [-11.3, -7.0, -4.0], "r²SCAN+rVV10": [-14.1, -9.3, -6.0], "optB88-vdW": [-8.6, -4.7, -2.1], "RPBE": [-6.8, -3.3, -0.8], "range": [7.3, 6.0, 5.2], "range_without_RPBE": [5.5, 4.6, 3.9]}}}, "in_rev-vdW-DF2": {"apart": {"cyclo[CH(SiI2)CHCHCHCH]*": "I to 1 Ti (×2); Si to 3 Ti; C to 1 Ti (×5)", "I*": "I to 3 Ti", "cyclo[CH(SiI)CHCHCHCH]*": "I to 1 Ti; Si to 2 Si and 3 Ti; C to 1 Ti (×2); C to 3 Ti; C to 1 Si and 1 Ti"}, "along_the_path": {"before": {"eV_against_the_top_on_the_structures_mesh": -0.64, "parting_I1–Si2_Å": 2.61, "bonded": "I to 1 Ti (×2); Si to 3 Ti; C to 1 Ti (×5)"}, "top": {"eV_against_the_top_on_the_structures_mesh": 0.0, "parting_I1–Si2_Å": 4.05, "bonded": "I to 1 Si and 1 Ti; Si to 1 Si and 3 Ti; I to 1 Ti; C to 1 Ti (×5)"}, "after": {"eV_against_the_top_on_the_structures_mesh": -2.13, "parting_I1–Si2_Å": 6.98, "bonded": "I to 3 Ti; Si to 3 Ti; I to 1 Ti; C to 1 Ti (×5)"}}, "at_the_top": {"bonds_to_the_slab_Å": {"I1–Si(s)": [2.84], "I1–Ti(s)": [3.22], "Si2–Ti(s)": [2.38, 2.53, 2.68], "Si2–Si(s)": [2.74], "I3–Ti(s)": [3.05], "C4–Ti(s)": [2.38], "C6–Ti(s)": [2.4], "C8–Ti(s)": [2.43], "C10–Ti(s)": [2.43], "C12–Ti(s)": [2.39]}, "own_bonds_Å": {"Si2–I3": 2.56, "C4–C6": 1.44, "C6–C8": 1.41, "C8–C10": 1.43, "C4–C12": 1.44, "C10–C12": 1.41}, "bader_charge_e": -1.5, "bader_charges_e": {"I1": -0.46, "Si2": -0.15, "I3": -0.43, "C4": -0.24, "C6": -0.13, "C8": -0.12, "C10": -0.13, "C12": -0.14}, "work_function_eV": {"clean": 4.54, "with_it": 4.4}, "d_band_centre_of_the_bonded_atoms_when_clean_eV": 0.95, "moment_of_the_cell_μB": {"clean": 2.07, "with_it": 0.61}, "largest_move_of_a_slab_atom_Å": 0.99, "wavenumbers_cm-1": "26i 30 42 58 75 81 88 113 136 166 222 232 273 289 377 577 587 778 787 791 819 832 879 880 982 992 1044 1053 1109 1230 1332 1367 1400 1424 3078 3137 3142 3151 3156", "structure_Å": "I1 0.00 0.00 2.36; Si2 -2.47 -3.12 1.58; I3 -2.67 -5.34 2.83; C4 -4.14 -2.12 3.08; H5 -3.31 -2.49 3.68; C6 -5.40 -2.80 2.91; H7 -5.56 -3.86 3.06; C8 -6.36 -1.83 2.58; H9 -7.41 -2.03 2.37; C10 -5.73 -0.55 2.54; H11 -6.21 0.40 2.33; C12 -4.36 -0.72 2.83; H13 -3.62 0.06 2.94; Ti(s) -1.28 -1.78 0.01; Si(s) 0.96 -0.61 -0.24; Ti(s) -3.14 -4.85 -0.14; Ti(s) -4.72 -1.91 0.79; Si(s) -0.60 -4.28 -0.05"}}, "doubts": ["Some of these results are doubtful; see the notes after them."], "notes_on_the_results": {"doubts": ["cyclo[CH(SiI2)CHCHCHCH]* moves an atom of the slab by 0.95 Å, so it doesn't simply lie on the face as that was cut.", "cyclo[CH(SiI2)CHCHCHCH]* has no spin in r²SCAN+rVV10, which would make the slab a stronger magnet. Its energy includes rev-vdW-DF2's change with spin less the clean slab's, of -0.01 eV.", "cyclo[CH(SiI2)CHCHCHCH]* had the program's warning on its electronic state: unconfirmed state.", "I* has no spin in r²SCAN+rVV10, which would make the slab a stronger magnet. Its energy includes rev-vdW-DF2's change with spin less the clean slab's, of -0.03 eV.", "I* had the program's warning on its electronic state: unconfirmed state.", "cyclo[CH(SiI)CHCHCHCH]* has no spin in r²SCAN+rVV10, which would make the slab a stronger magnet. Its energy includes rev-vdW-DF2's change with spin less the clean slab's, of -0.04 eV.", "cyclo[CH(SiI)CHCHCHCH]* had the program's warning on its electronic state: changed order, unconfirmed state.", "The top moves an atom of the slab by 0.99 Å, so it doesn't simply lie on the face as that was cut.", "The top has no spin in r²SCAN+rVV10, which would make the slab a stronger magnet. Its energy includes rev-vdW-DF2's change with spin less the clean slab's, of -0.02 eV.", "The top had the program's warning on its electronic state: unconfirmed state."]}, "run_times": ["a search for a fragment's poses with the learned potential PET-MAD (103 atoms): 934 s on 16 vCPUs (Intel Xeon).", "a search for a step's saddles with the learned potential PET-MAD (103 atoms): 1,587 s on 16 vCPUs (Intel Xeon).", "rev-vdW-DF2 search for a saddle and its ends in our DFT code, with the learned potential PET-MAD choosing the steps, 2 runs (103 atoms): 3,227 to 3,712 s each on 16 vCPUs (Intel Xeon).", "rev-vdW-DF2 relaxation of a slab in our DFT code (90 atoms): 360 s on 16 vCPUs (AMD EPYC).", "rev-vdW-DF2 single point on a slab in our DFT code, with a search for lower electronic states, 4 runs (90 to 103 atoms): 38 to 9,352 s each on 16 vCPUs (AMD EPYC, Intel Xeon).", "r²SCAN+rVV10 single point on a slab in our DFT code, with a search for lower electronic states, 2 runs (90 to 103 atoms): 217 to 334 s each on 16 vCPUs (AMD EPYC, Intel Xeon).", "optB88-vdW single point on a slab in our DFT code, with a search for lower electronic states (90 atoms): 889 s on 16 vCPUs (AMD EPYC).", "RPBE single point on a slab in our DFT code, with a search for lower electronic states (90 atoms): 1,175 s on 16 vCPUs (AMD EPYC).", "searches for saddles and their ends with a learned potential, and not DFT (103 atoms): 34 s on one shared H100.", "rev-vdW-DF2 single point on a slab in our DFT code, with a search for lower electronic states (103 atoms): 833 s on 32 vCPUs (AMD EPYC).", "optB88-vdW single point on a slab in our DFT code, with a search for lower electronic states (103 atoms): 1,136 s on 32 vCPUs (Intel Xeon).", "RPBE single point on a slab in our DFT code, with a search for lower electronic states (103 atoms): 960 s on 32 vCPUs (AMD EPYC).", "rev-vdW-DF2 force constants of an adsorbate by finite differences in our DFT code, 3 runs (103 atoms): 1,194 to 2,222 s each on 16 vCPUs (Intel Xeon)."]}